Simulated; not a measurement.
{"formula": "TiNb5Rh6", "space_group": "Immm", "property": "electric field gradients and quadrupole couplings", "method": {"name": "r²SCAN", "program": "dft", "known_error": "In our tests on 74 crystals, 83 quadrupole couplings of various elements lay typically 10% from the measured ones, and within 25% four times in five, though small ones can be far off."}, "notes": ["The gradients are for atoms at rest. Vzz is the tensor's principal value of largest size. A coupling is the size of eQVzz/h, for the isotope's tabulated quadrupole moment Q (Stone, IAEA, INDC(NDS)-0833, 2021). A site's number counts its element's sites in the structure's order."], "caution": "Some of these results are doubtful; see the notes after them.", "values": {"sites": {"Ti": {"Vzz_1e21_V_per_m2": -1.7, "asymmetry": 0.48, "isotope": "49Ti", "quadrupole_coupling_size_MHz": 10.2, "highest_NQR_line_MHz": 2.13}, "Nb1": {"Vzz_1e21_V_per_m2": -3.15, "asymmetry": 0.92, "Vzz_axis": "along b", "isotope": "93Nb", "quadrupole_coupling_size_MHz": 24.4, "highest_NQR_line_MHz": 3.77}, "Nb2": {"Vzz_1e21_V_per_m2": 3.06, "asymmetry": 0.9, "Vzz_axis": "along a", "isotope": "93Nb", "quadrupole_coupling_size_MHz": 23.7, "highest_NQR_line_MHz": 3.67}, "Nb3": {"Vzz_1e21_V_per_m2": -1.98, "asymmetry": 0.18, "Vzz_axis": "along a", "isotope": "93Nb", "quadrupole_coupling_size_MHz": 15.3, "highest_NQR_line_MHz": 2.55}, "Rh1": {"Vzz_1e21_V_per_m2": -1.65, "asymmetry": 0.9}, "Rh2": {"Vzz_1e21_V_per_m2": 5.98, "asymmetry": 0.6}}}, "structure": {"cell": {"a": 4.233, "b": 7.212, "c": 12.235}, "sites": [["Ti", "2a", 0, 0, 0], ["Nb", "2d", 0.5, 0, 0.5], ["Nb", "4i", 0, 0, 0.357], ["Nb", "4j", 0.5, 0, 0.1939], ["Rh", "4h", 0, 0.2928, 0.5], ["Rh", "8l", 0, 0.2239, 0.1654]], "relaxed_in": "r²SCAN", "starting_structure": "a guess, made by putting other elements into another crystal's structure, and relaxing or resizing it with learned potentials"}, "ground_state": {"method": "r²SCAN", "program": "dft", "energy_above_hull_meV_per_atom": 0, "magnetic_order": "none"}, "notes_on_the_results": {"notes": ["By Löwdin's projections, Nb1's d orbitals hold 4.27 electrons, and dxy + dx²−y² − (dxz + dyz)/2 − dz² is +0.22, with z along the axis of Vzz; Nb2's d orbitals hold 4.26 electrons, and dxy + dx²−y² − (dxz + dyz)/2 − dz² is −0.17, with z along the axis of Vzz; Nb3's d orbitals hold 4.17 electrons, and dxy + dx²−y² − (dxz + dyz)/2 − dz² is −0.07, with z along the axis of Vzz. These counts move charge from anions to cations, so they compare only between sites with like neighbours, and to about 0.03 electron. A positive imbalance makes Vzz more positive, but uneven p orbitals, which aren't counted, often outweigh it.", "At Ti, Rh1 and Rh2, a coarser mesh of k-points may change the gradient by up to a quarter, or by 0.04 × 10²¹ V/m² where it is small.", "Where the asymmetry is near 1, Vzz's sign and axis say little."]}, "run_times": {"this_property": ["r²SCAN single point with electric field gradients (12 atoms, 1,080 k-points): 17 s on 16 vCPUs (AMD EPYC).", "r²SCAN single point with electric field gradients (12 atoms, 480 k-points): 25 s on 4 vCPUs (AMD EPYC).", "r²SCAN single point (12 atoms, 480 k-points): 47 s on 4 vCPUs (AMD EPYC).", "Together these used 9.3 vCPU-minutes."]}}